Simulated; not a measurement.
{"formula": "BaOs2O8", "space_group": "C2/m", "property": "altermagnetism and spin splitting", "method": {"name": "r²SCAN+rVV10", "program": "dft", "known_error": "Its classing of a given order agreed with a second analysis for all 137 antiferromagnets in our tests, so it is as sure as the calculated order and structure."}, "notes": ["The values leave out spin–orbit coupling.", "The remaining notes are on the crystal's structure and ground state.", "r²SCAN+rVV10 can choose the wrong magnetic order, or give one to a crystal that really has none."], "caution": "The crystal's structure or ground state is in some doubt; see the notes after the results.", "values": {"is_altermagnet": false, "largest_spin_moment_within_a_sphere_μB": 0.28}, "structure": {"cell": {"a": 13.538, "b": 5.701, "c": 4.635, "beta": 108.01}, "sites": [["Ba", "2a", 0, 0, 0], ["Os", "4i", 0.3479, 0, 0.4338], ["O", "4i", 0.2154, 0, 0.2447], ["O", "4i", 0.391, 0, 0.8296], ["O", "8j", 0.1044, 0.2335, 0.6477]], "relaxed_in": "r²SCAN+rVV10", "starting_structure": "a calculated one, made by putting other elements into a structure from the Materials Project or the Crystallography Open Database and relaxing it with the learned potential PET-OMat"}, "ground_state": {"method": "r²SCAN+rVV10", "program": "dft", "energy_above_hull_meV_per_atom": 56, "magnetic_order": "antiferromagnetic"}, "notes_on_the_results": {"notes": ["In the calculated order, spins are parallel out to 3.97 Å, and opposed in all of the Os–Os pairs at 4.07 Å and in all at 4.64 Å. The real crystal's pattern can be another.", "It isn't an altermagnet, since a translation takes one spin's atoms to the other's, which makes the two spins' bands the same at every k-point. None of the orders that were searched is one.", "The remaining notes are on the crystal's structure and ground state.", "The crystal's relaxation began in space group P-3m1 with 11 atoms in the primitive cell, and didn't keep that symmetry.", "In r²SCAN+rVV10, a gap as narrow as this crystal's is often half the real one, or less."]}}